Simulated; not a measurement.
{"formula": "SnO", "space_group": "P4/nmm", "property": "vacancy", "of": {"defect": "Sn vacancy", "charge": 0}, "method": {"name": "r²SCAN+rVV10 supercell, relaxed in a fixed cell", "program": "dft", "known_error": "In 25 pure metals the vacancy's energy was 0.3 eV from the measured one on average and up to 1.1 eV off; no alloy or metallic compound was checked, and of magnetic compounds only two oxides, whose O vacancies were 0.3 and 0.9 eV too high."}, "notes": ["It is in a supercell of 64 atoms that repeats every 10.7 Å.", "The values leave out spin–orbit coupling."], "caution": "Some of these results are doubtful; see the notes after them.", "values": {"formation_energy_with_its_atom_put_in_its_element_eV": 1.65, "the_same_with_no_atom_moved_eV": 3.2, "element_as": "grey Sn (space group Fd-3m)", "change_of_net_moment_muB": 0.0}, "structure": {"origin_choice": 2, "cell": {"a": 3.794, "c": 4.768}, "sites": [["Sn", "2c", 0.25, 0.25, 0.2403], ["O", "2a", 0.75, 0.25, 0]], "relaxed_in": "r²SCAN+rVV10", "starting_structure": "a measured one from the Crystallography Open Database"}, "ground_state": {"method": "r²SCAN+rVV10", "program": "dft", "energy_above_hull_meV_per_atom": 39, "magnetic_order": "none"}, "notes_on_the_results": {"notes": ["Relaxing moves the nearest atoms: 4 O by 0.20 Å outwards on average.", "The defect shifts the Fermi level of so small a cell, so the energy can lie 0.5 eV above a lone defect's.", "A learned potential (PET-OMat) gave DFT its first guess, and found no other low minimum by pushing the atoms around this vacancy.", "The crystal lies above a mixture that has elemental Sn, so Sn's chemical potential in it may be above the element's, which would raise the energy by as much.", "The remaining notes are on the crystal's structure and ground state.", "Only estimates put some other structures of this formula higher, so one may still be lower. They rest partly on a stored DFT result in the DFT code's r²SCAN+rVV10, and partly on structures that a learned potential relaxed, and DFT didn't.", "The ground state's bands, in r²SCAN+rVV10, touch or overlap only slightly, and that functional can close a real gap."]}, "run_times": {"this_property": ["The learned potential PET-OMat, relaxations of a supercell with a vacancy (63 atoms, 1 defect position): 50 s on 16 vCPUs (AMD EPYC).", "r²SCAN+rVV10 relaxation in a fixed cell, 2 runs (16 k-points): 4.2 min (64 atoms, 5 steps) and 7.1 min (63 atoms, 6 steps) on 16 vCPUs.", "r²SCAN+rVV10 single point, 4 runs (63 atoms): from 55 s (16 k-points) to 2.9 min (16 k-points, spin-polarised) on 16 vCPUs, summing to 8.0 min.", "r²SCAN+rVV10 single point, 2 runs (4 atoms): 9 s (256 k-points) and 12 s (576 k-points) on 4 vCPUs (Intel Xeon).", "Together these used 5.4 vCPU-hours.", "Its runs, timed or not, include those on the perfect crystal, but not any shared ones behind its element's energy."]}}